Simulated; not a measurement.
{"formula": "Zn5In2Te8", "space_group": "I-4m2", "property": "effective masses", "method": {"name": "r²SCAN+rVV10 without spin–orbit coupling or phonons, as the bare bands' conductivity masses, averaged over each edge's carriers at 300 K", "program": "The DFT code and BoltzTraP2 26.3.1", "known_error": "In our tests against HSE06 with spin–orbit coupling, r²SCAN's mean masses were 8% off for the electrons of 12 semiconductors and 13% off for the holes of nine, which were mostly too light."}, "notes": ["A carrier's mass is the harmonic mean over directions.", "The distance to the next band is the least at one k-point, among the states within 0.1 eV of the edge.", "Spin–orbit coupling on its heavy atoms can change the masses markedly.", "The remaining notes are on the crystal's structure and ground state.", "Without spin–orbit coupling, a narrow gap in r²SCAN+rVV10 of a compound of Sb, Te, Hg or Tl can be too wide as well as too narrow.", "With spin–orbit coupling a gap in r²SCAN+rVV10 is usually too narrow, so it needn't be nearer the real one than the gap without."], "structure": {"cell": {"a": 8.651, "c": 12.271}, "sites": [["Zn", "2a", 0, 0, 0], ["Zn", "8h", 0.2364, 0.7364, 0.25], ["In", "4f", 0, 0.5, 0.0122], ["Te", "8i", 0.2212, 0, 0.6216], ["Te", "8i", 0.243, 0, 0.1309]], "relaxed_in": "r²SCAN+rVV10", "starting_structure": "a calculated one, made by putting other elements into a structure from the Materials Project or the Crystallography Open Database and relaxing it with the learned potential PET-OMat"}, "values": {"electron_mass_mₑ": 0.18, "electron_masses_by_direction_mₑ": {"in the ab plane": 0.18, "along c": 0.19}, "electron_density_of_states_mass_mₑ": 0.21, "effective_density_of_conduction_states_at_300_K_per_cm3": 2.3e+18, "conduction_bottom_at": "Γ", "distance_to_the_next_conduction_band_eV": 0.02, "hole_mass_mₑ": 0.59, "hole_masses_by_direction_mₑ": {"in the ab plane": 0.61, "along c": 0.57}, "hole_density_of_states_mass_mₑ": 0.94, "effective_density_of_valence_states_at_300_K_per_cm3": 2.3e+19, "valence_top_at": "Γ", "distance_to_the_next_valence_band_eV": 0.01}, "ground_state": {"method": "r²SCAN+rVV10", "program": "dft", "energy_above_hull_meV_per_atom": 10, "magnetic_order": "none"}, "run_times": {"this_property": ["r²SCAN+rVV10 single point with band energies (15 atoms, 3×3×3 k-mesh, bands at 18 k-points): 28 s on 4 vCPUs (AMD EPYC).", "r²SCAN+rVV10 single point with band energies, 5 runs (15 atoms, 3×3×3 k-mesh): from 33 s (bands at 101 k-points) to 67 s (bands at 255 k-points) on 16 vCPUs (AMD EPYC), summing to 4.4 min.", "BoltzTraP2, band interpolation and Boltzmann transport (15 atoms, 5 bands, 602 irreducible k-points): 8 s on 4 vCPUs (Intel Xeon).", "Together these used 73 vCPU-minutes."]}}